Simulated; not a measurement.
{"formula": "Ti3Rh2Zn3", "space_group": "P-62m", "property": "plasma frequency and Fermi velocity", "method": {"name": "r²SCAN", "program": "The DFT code and BoltzTraP2 26.3.1", "known_error": "In our tests on 28 metals, its plasma frequencies missed the measured ones by 13% in the median and were mostly too high, most of all in the magnets Fe and FeSn, at 1.7 and 2.6 times the measured."}, "notes": ["BoltzTraP2 interpolated the bands from 2325 irreducible k-points. The sums over the Fermi surface are at 300 K, without spin–orbit coupling. The plasma frequency is Drude's, unscreened. All electrons are taken to have one mean free path λ, which isn't calculated. Correlations that make electrons heavier are left out."], "values": {"plasma_frequency_eV": 3.12, "rms_fermi_velocity_1e5_m_per_s": 3.17, "resistivity_times_mean_free_path_1e-16_ohm_m2": 17.3, "lowest_plasma_frequency_eV": 2.78, "highest_plasma_frequency_eV": 3.7, "resistivity_times_mean_free_path_along_best_axis_1e-16_ohm_m2": 14.0, "resistivity_times_mean_free_path_along_worst_axis_1e-16_ohm_m2": 19.6}, "structure": {"cell": {"a": 6.911, "c": 2.98}, "sites": [["Ti", "3f", 0.4165, 0, 0], ["Rh", "2d", "1/3", "2/3", 0.5], ["Zn", "3g", 0.7766, 0, 0.5]], "relaxed_in": "r²SCAN", "starting_structure": "a calculated one from the Alexandria database"}, "ground_state": {"method": "r²SCAN", "program": "dft", "energy_above_hull_meV_per_atom": 80, "magnetic_order": "none"}, "notes_on_the_results": {"notes": ["The plasma frequency is 2.78 eV in the ab plane and 3.70 along c, with a root mean square of 3.12. On their own k-mesh, these sums have 0.57 states per eV and atom at the Fermi level.", "The resistivity times λ is 19.6 × 10⁻¹⁶ Ω m² in the ab plane and 14.0 along c, with a harmonic mean of 17.3."]}, "run_times": {"this_property": ["r²SCAN single point with band energies, 2 runs (8 atoms, 468 k-points): 20 s (bands at 72 k-points) and 30 s (bands at 168 k-points) on 4 vCPUs (AMD EPYC).", "r²SCAN single point with band energies, 8 runs (8 atoms, 468 k-points): from 13 s (bands at 320 k-points) to 32 s (bands at 1,162 k-points) on 16 vCPUs, summing to 2.7 min.", "BoltzTraP2, band interpolation and Boltzmann transport, 5 runs (8 atoms, 6 bands): from 3 s (72 irreducible k-points) to 42 s (2,325 irreducible k-points) on 4 vCPUs (AMD EPYC), summing to 64 s.", "Together these used 51 vCPU-minutes."]}}